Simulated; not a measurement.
{"material": "amorphous SiO₂/largely crystalline HfO₂ with an oxide layer of Sr, at 3.6×10¹⁴ cations/cm²", "family": "thinner and thicker dipole layers between amorphous silica and largely crystalline hafnia", "design": {"dopant": "Sr", "codopant": null, "share": 50, "cations": 4}, "added_cations_1e14_per_cm2": {"Sr": 3.63}, "method": "Learned potentials made this structure. NEP89 quenched the two films, and PET-MAD relaxed them, and then, with every mass set to 25 u, melted the middle of the stack at 5000 K, held it at 3200 K for 4.5 ps, cooled it to 1400 K in 9 ps and then to 100 K, and relaxed it. r²SCAN at 500 eV (PAW, Γ point, dipole correction) then relaxed it for up to 12 steps, towards 0.12 eV/Å. Atoms tagged 0 stayed where the potentials put them, and those tagged 2 moved as one body. The undoped stacks' and crystalline oxides' values were calculated beforehand in the DFT code, with the same PAW files. A threshold shift is the vacuum step of a blank, which is the same stack with a layer of HfO₂, less this stack's. The blank's layer has as many cations as this one. What HSE06 adds to the blank is taken from a blank with eight. No cell was tested for whether bonds still join the silica to the hafnia.", "check_against_measurements": "At this dose the method failed its check. With La, Al and Y, mean shifts from the blank were 0.165 V off, where predicting no shift gives 0.166, though the three came out in the measured order. From the stack with no layer, which wasn't the check's zero, they were 0.05 V off. The measured values were interpolated or scaled from other doses, and the other elements and quantities are unchecked at this one. Measured with Sr alone, in other stacks: the most negative of five caps of unknown dose (Kirsch et al., Applied Physics Letters, 2008), whose shifts were 0.25 to 0.6 V in size (Sivasubramani et al., VLSI Symposium 2007).", "limits": "There is no silicon channel, gate metal or fixed charge, and the layer was put at the interface by hand. The potentials have no explicit long-range electrostatics. PET-MAD's energies favour large dipoles more than r²SCAN's do, so it probably exaggerates differences between layers. The slab's free faces can set its gap. The melt's height is fixed by an assumed volume for each oxide, which the added thickness mostly repeats.", "note": "This is one small glass. Its step scatters from glass to glass by 0.6 to 1.2 V, depending on the layer, so only the mean of many is a prediction. A state's shares are as the DFT code divides it among the atoms, and another division would give other shares.", "zero_of_the_shifts": "The blank only adds HfO₂ to HfO₂, which should shift nothing, yet its vacuum step lies 0.21 ± 0.05 V from that of the stack with no layer, for an unknown cause. So the zero of these shifts is unsure by about that much, and those from the blank were mostly more negative than the measured ones.", "threshold_shift_of_all_cells_V": {"mean": -0.639, "standard_error": 0.076, "cells": 128, "mean_from_the_stack_with_no_layer": -0.425}, "r2SCAN": {"vacuum_step_hafnia_less_silica_eV": -2.113, "slab_gap_eV": 3.709, "highest_filled_state_shares": {"O": 0.94, "Si": 0.04, "Hf": 0.01, "Sr": 0.01}, "lowest_empty_state_shares": {"O": 0.4, "Si": 0.0, "Hf": 0.6, "Sr": 0.0}, "threshold_shift_V": 0.994, "largest_force_left_eV_per_angstrom": 0.116, "dopants": {"Sr": {"effective_coordination_number": 5.2, "oxygen_bond_angstrom": 2.511, "share_of_its_oxygens_on_Si": 0.56, "share_of_its_oxygens_on_Hf": 0.56}}, "Si_O_Si_bridges": 43, "oxygens_on_one_Si": 10, "O_O_bonds": 0}, "HSE06_on_that_structure": {"vacuum_step_hafnia_less_silica_eV": -2.285, "slab_gap_eV": 4.736}, "structure_from_the_learned_potentials": {"cell_angstrom": [10.5, 10.5, 28.0], "elements": "O O O O Si O O Si O O O Si O O Si O O Si O O O O O O O O O O Si O Si O Si O O Si O Si O O O O Si O Si O O Si O O Si Si Si O O Si O O O O O Si Si O Si Si O Si Si Si O O O O O O O O O O O Hf Hf O Hf Hf O O O O O O O O O O O O O Hf O Hf O Hf O O O Hf O O O O Hf O O O O O Hf O Hf O Hf Hf Hf Hf Hf Hf Hf Hf O O O Hf Hf O O Hf O O O Hf O Hf O O Sr Sr Sr Sr O O", "tags": "10111101010011110011001101001001100010001001010101010111000000010100100111211111222121211122212122222212121112221111221211211111212212222222111211111111", "positions_angstrom": [[0.85, 1.441, 10.319], [8.316, 8.392, 5.564], [7.672, 6.494, 14.313], [2.419, 0.786, 12.443], [4.631, 3.77, 13.389], [9.612, 7.604, 12.296], [6.318, 6.711, 5.386], [3.7, 3.598, 10.319], [1.421, 1.264, 5.639], [6.193, 0.57, 10.497], [6.534, 1.057, 6.064], [5.37, 5.598, 6.077], [3.88, 10.009, 10.266], [4.309, 4.968, 9.645], [7.019, 9.822, 11.215], [0.842, 3.055, 12.197], [9.181, 1.003, 5.706], [1.27, 0.757, 8.936], [5.565, 5.104, 13.334], [7.986, 0.128, 12.22], [0.269, 9.429, 5.84], [5.67, 9.144, 5.872], [5.984, 8.975, 12.097], [3.318, 7.496, 9.219], [2.613, 5.385, 7.68], [9.116, 5.313, 12.73], [7.86, 4.992, 8.242], [8.038, 2.604, 7.422], [9.124, 6.777, 13.699], [3.978, 0.631, 5.84], [2.709, 4.539, 6.296], [9.011, 6.232, 10.101], [2.744, 8.809, 10.155], [3.137, 3.019, 6.593], [5.168, 0.045, 8.137], [8.206, 8.943, 8.464], [1.506, 9.636, 9.44], [0.126, 0.5, 6.223], [1.202, 4.577, 5.704], [2.591, 0.856, 8.009], [2.112, 3.699, 9.973], [9.595, 8.329, 7.886], [6.825, 8.054, 6.147], [10.215, 7.216, 14.739], [2.78, 1.459, 6.508], [4.322, 2.191, 9.746], [8.992, 4.563, 5.902], [9.814, 6.209, 11.489], [10.44, 6.802, 5.912], [3.873, 3.642, 11.936], [10.389, 5.257, 6.384], [1.073, 1.44, 11.992], [3.793, 6.082, 8.521], [10.386, 0.69, 12.846], [9.831, 3.783, 10.066], [8.818, 1.015, 13.265], [3.939, 5.173, 5.408], [8.042, 10.459, 7.899], [7.034, 8.044, 7.776], [0.086, 0.824, 7.835], [4.993, 6.322, 7.478], [9.786, 8.22, 6.27], [7.77, 4.099, 6.892], [7.916, 9.043, 10.058], [9.235, 4.966, 9.111], [4.84, 0.62, 9.611], [6.305, 4.276, 6.234], [5.329, 0.082, 6.515], [0.778, 3.953, 10.863], [7.97, 1.132, 6.787], [10.423, 5.112, 8.019], [2.557, 8.262, 11.655], [2.226, 4.991, 17.282], [2.329, 2.179, 17.353], [5.756, 7.114, 22.56], [10.01, 1.876, 16.86], [4.552, 3.616, 18.881], [4.82, 1.91, 16.793], [6.932, 7.002, 18.304], [7.204, 9.436, 17.24], [8.518, 1.863, 20.798], [1.798, 8.86, 22.187], [4.384, 0.111, 21.087], [3.602, 3.696, 14.649], [9.632, 3.613, 21.087], [8.7, 3.457, 17.263], [5.796, 5.357, 20.604], [5.819, 2.676, 13.543], [9.842, 0.15, 18.953], [3.101, 7.307, 14.911], [8.197, 7.109, 22.613], [2.946, 0.11, 22.611], [3.269, 5.361, 20.799], [7.605, 1.618, 17.642], [0.505, 7.112, 22.559], [9.728, 5.193, 17.046], [5.756, 3.61, 22.562], [0.548, 8.859, 20.602], [2.946, 3.61, 22.615], [1.797, 5.36, 22.187], [8.197, 0.11, 22.611], [7.05, 8.859, 22.188], [4.77, 5.388, 16.768], [1.798, 1.858, 22.187], [10.046, 9.19, 16.76], [0.546, 5.361, 20.6], [1.884, 10.364, 18.249], [3.475, 0.282, 16.98], [4.469, 7.03, 18.983], [3.269, 1.862, 20.798], [8.52, 8.86, 20.798], [8.517, 5.362, 20.797], [5.794, 5.427, 18.527], [7.694, 3.919, 15.643], [9.904, 7.147, 18.978], [4.283, 8.791, 17.093], [8.197, 3.612, 22.614], [5.796, 1.852, 20.605], [3.342, 6.945, 16.75], [0.546, 1.852, 20.603], [7.429, 4.169, 13.767], [3.136, 10.45, 15.163], [7.049, 1.859, 22.189], [0.494, 8.877, 18.456], [8.698, 0.171, 16.699], [0.591, 5.533, 18.381], [3.586, 3.631, 16.637], [0.711, 1.678, 18.449], [4.383, 3.612, 21.091], [5.892, 2.039, 18.498], [2.946, 7.11, 22.612], [5.797, 8.858, 20.604], [4.919, 0.186, 18.869], [9.634, 0.111, 21.086], [7.049, 5.36, 22.189], [3.269, 8.86, 20.797], [0.506, 3.612, 22.556], [4.384, 7.112, 21.088], [5.756, 0.112, 22.56], [0.505, 0.111, 22.559], [7.148, 3.902, 18.506], [5.788, 8.708, 18.437], [0.777, 5.558, 11.26], [9.634, 7.111, 21.085], [8.554, 0.412, 14.761], [8.504, 2.587, 13.194], [8.517, 7.236, 16.542], [1.374, 8.963, 13.819], [4.602, 0.496, 13.16], [4.516, 7.217, 12.822], [10.233, 3.544, 18.926], [1.682, 7.369, 17.847]]}, "structure_after_r2SCAN": {"cell_angstrom": [10.5, 10.5, 28.0], "elements": "O O O O Si O O Si O O O Si O O Si O O Si O O O O O O O O O O Si O Si O Si O O Si O Si O O O O Si O Si O O Si O O Si Si Si O O Si O O O O O Si Si O Si Si O Si Si Si O O O O O O O O O O O Hf Hf O Hf Hf O O O O O O O O O O O O O Hf O Hf O Hf O O O Hf O O O O Hf O O O O O Hf O Hf O Hf Hf Hf Hf Hf Hf Hf Hf O O O Hf Hf O O Hf O O O Hf O Hf O O Sr Sr Sr Sr O O", "tags": "10111101010011110011001101001001100010001001010101010111000000010100100111211111222121211122212122222212121112221111221211211111212212222222111211111111", "positions_angstrom": [[0.881, 1.5, 10.292], [8.316, 8.392, 5.564], [7.928, 6.811, 14.134], [2.564, 0.904, 12.329], [4.899, 4.006, 13.207], [9.823, 7.794, 12.059], [6.318, 6.711, 5.386], [3.784, 3.609, 10.251], [1.421, 1.264, 5.639], [6.243, 0.649, 10.464], [6.534, 1.057, 6.064], [5.37, 5.598, 6.077], [3.939, 10.012, 10.25], [4.373, 4.994, 9.62], [7.138, 9.957, 11.188], [1.029, 3.209, 12.126], [9.181, 1.003, 5.706], [1.27, 0.757, 8.936], [5.848, 5.307, 12.952], [8.196, 0.313, 12.05], [0.269, 9.429, 5.84], [5.67, 9.144, 5.872], [6.14, 9.198, 12.175], [3.326, 7.505, 9.21], [2.613, 5.385, 7.68], [9.428, 5.523, 12.664], [7.86, 4.992, 8.242], [8.038, 2.604, 7.422], [9.38, 7.052, 13.515], [3.978, 0.631, 5.84], [2.709, 4.539, 6.296], [9.033, 6.266, 10.057], [2.778, 8.833, 10.134], [3.137, 3.019, 6.593], [5.168, 0.045, 8.137], [8.206, 8.943, 8.464], [1.522, 9.654, 9.45], [0.126, 0.5, 6.223], [1.202, 4.577, 5.704], [2.591, 0.856, 8.009], [2.203, 3.696, 9.885], [9.595, 8.329, 7.886], [6.825, 8.054, 6.147], [10.474, 7.575, 14.515], [2.78, 1.459, 6.508], [4.377, 2.206, 9.669], [8.992, 4.563, 5.902], [10.009, 6.369, 11.325], [10.44, 6.802, 5.912], [4.044, 3.639, 11.858], [10.389, 5.257, 6.384], [1.218, 1.59, 11.928], [3.793, 6.082, 8.521], [10.548, 0.885, 12.828], [9.884, 3.82, 10.077], [8.967, 1.275, 13.077], [3.939, 5.173, 5.408], [8.042, 10.459, 7.899], [7.034, 8.044, 7.776], [0.086, 0.824, 7.835], [4.993, 6.322, 7.478], [9.786, 8.22, 6.27], [7.77, 4.099, 6.892], [7.931, 9.063, 10.055], [9.235, 4.966, 9.111], [4.877, 0.637, 9.593], [6.305, 4.276, 6.234], [5.329, 0.082, 6.515], [0.881, 4.046, 10.757], [7.97, 1.132, 6.787], [10.423, 5.112, 8.019], [2.609, 8.312, 11.635], [2.612, 5.512, 17.104], [2.713, 2.689, 17.167], [6.166, 7.64, 22.313], [10.404, 2.371, 16.604], [4.94, 4.141, 18.645], [5.206, 2.416, 16.575], [7.306, 7.521, 18.077], [7.604, 9.944, 17.07], [8.929, 2.388, 20.551], [2.209, 9.385, 21.94], [4.795, 0.637, 20.84], [3.908, 4.16, 14.489], [10.043, 4.139, 20.84], [9.094, 3.949, 17.013], [6.207, 5.883, 20.357], [6.059, 2.916, 13.481], [10.219, 0.655, 18.704], [3.428, 7.764, 14.753], [8.608, 7.635, 22.366], [3.356, 0.636, 22.364], [3.68, 5.887, 20.552], [8.037, 2.115, 17.517], [0.916, 7.638, 22.312], [10.068, 5.71, 16.811], [6.166, 4.136, 22.315], [0.959, 9.385, 20.354], [3.357, 4.136, 22.367], [2.208, 5.886, 21.939], [8.608, 0.636, 22.364], [7.461, 9.385, 21.941], [5.16, 5.891, 16.53], [2.209, 2.384, 21.94], [10.443, 9.708, 16.476], [0.957, 5.887, 20.353], [2.257, 10.878, 18.055], [3.844, 0.795, 16.805], [4.847, 7.54, 18.742], [3.68, 2.388, 20.551], [8.931, 9.386, 20.55], [8.928, 5.887, 20.55], [6.188, 5.944, 18.279], [8.078, 4.199, 15.374], [10.272, 7.679, 18.734], [4.681, 9.306, 16.873], [8.608, 4.138, 22.367], [6.207, 2.378, 20.358], [3.728, 7.448, 16.579], [0.956, 2.377, 20.356], [7.694, 4.42, 13.521], [3.398, 10.916, 15.04], [7.46, 2.384, 21.942], [0.862, 9.394, 18.198], [9.068, 0.68, 16.501], [0.941, 6.054, 18.132], [3.96, 4.14, 16.468], [1.086, 2.191, 18.206], [4.794, 4.138, 20.844], [6.289, 2.558, 18.255], [3.357, 7.636, 22.365], [6.208, 9.384, 20.357], [5.307, 0.704, 18.653], [10.045, 0.637, 20.838], [7.46, 5.886, 21.942], [3.68, 9.386, 20.55], [0.916, 4.138, 22.309], [4.795, 7.638, 20.841], [6.167, 0.637, 22.313], [0.916, 0.637, 22.312], [7.521, 4.424, 18.219], [6.166, 9.229, 18.213], [0.934, 5.677, 11.013], [10.045, 7.637, 20.838], [8.641, 0.83, 14.608], [8.676, 2.836, 12.843], [8.851, 7.771, 16.297], [1.624, 9.294, 13.734], [4.803, 0.768, 13.038], [4.676, 7.408, 12.655], [10.618, 4.059, 18.683], [2.035, 7.885, 17.6]]}, "run_times": ["melt and quench of 2 cells with the learned potential PET-MAD, 64 runs (152 atoms): 2,214 to 6,472 s each on 4 vCPUs (AMD EPYC, Intel Xeon).", "r²SCAN relaxation, 128 runs (152 atoms): 79 to 532 s each on 16 vCPUs (AMD EPYC, Intel Xeon).", "HSE06 single point, 4 runs (152 atoms): 392 to 471 s each on 16 vCPUs (AMD EPYC)."]}